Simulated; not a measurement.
{"property": "adsorption energy", "adsorbate": "CoCp(CO)2", "adsorbate_name": "dicarbonyl(cyclopentadienyl)cobalt", "adsorbate_formula": "C7H5CoO2", "surface": "bare rutile TiO₂(110)", "series": ["Adsorption of CoCp(CO)2 on rutile TiO₂(110), changing how the surface is ended"], "definition": "The energy of the slab with one adsorbate, less those of the relaxed clean slab and the free adsorbate, so that a negative one means binding. It has no zero-point, thermal or spin–orbit term.", "method": "Plane-wave PAW DFT, with a dipole correction and Gaussian smearing of 0.01 eV, extrapolated to none. r²SCAN+rVV10 relaxed the slabs at a cutoff of 570 eV with a shifted 2×2 mesh. rev-vdW-DF2, RPBE-D3, HSE06-D3 and ωB97M-V are self-consistent single points on those structures, at 510 eV (570 for ωB97M-V). D3 is the dftd3 library's, with zero damping for RPBE and Becke–Johnson damping for HSE06. The free adsorbate is in a box, at Γ, relaxed from a conformer that the learned potential OrbMol chose. The DFT code's cutoffs are the middle of a smooth edge, and its single points have its search for lower electronic states. The slab's runs have no spin, and that with the adsorbate was tested for a magnetic state.", "slab": "The slab was cut from the bulk crystal, with 3 trilayers, of which the lowest is held. Its back has split water, which stands in for the crystal below. Its cell has 78 O, 12 H and 36 Ti, and one adsorbate on one side, which is 0.87 per nm².", "search": "The learned potential PET-MAD with D3 and another learned potential proposed poses from 240 starts and 48 further moves. DFT took a few steps in 14 trials, and went on to relax 5. The search was for the whole molecule, and didn't look for its reactions, whose products may lie much lower. A further search with PET-MAD, from 80 more starts, let the molecule's ligands slip on its metal, and DFT's trials include its best whole poses. Starts were put in contact, so a barrier may lie between the gas and a structure here.", "known_errors": "Against 25 measured energies of small molecules on bare MgO, TiO₂ and ZnO, r²SCAN+rVV10 passed our check. It missed them by 0.12 eV on average (20% of their mean), always binding too strongly, and changes between like cases by 0.08 eV (23%). The other methods' errors in the energies were 9% in rev-vdW-DF2, 17% in RPBE-D3, 24% in HSE06-D3 and 19% in ωB97M-V. None of those adsorbates had Co, so this case counts as unchecked. In 76 adsorptions of molecules on silicon and, less often, its oxide and nitride, mostly weak ones, the mean differences from our values corrected to CCSD(T) were 8% (0.05 eV) for r²SCAN+rVV10, 10% for rev-vdW-DF2, 12% for ωB97M-V, 15% for RPBE-D3 and 17% for HSE06-D3. In 70 random cases, two searches that were at least as thorough as this one differed by over 0.05 eV in five (by up to 1.2 eV, or about 50%), and in a sixth only one of them found a minimum with the molecule whole. So a lower structure is missed in a few per cent or more. In 25 cases, 1.3 to 2 times the area moved the energy by 0.02 eV on average (1%), and 0.19 at most. In 27 cases on nine crystalline faces, a slab half as thick again moved it by 0.01 eV on average (1%) and 0.08 at most, but on rutile TiO₂(110) the thickness moved it by up to 0.3 eV (12%).", "notes": ["Binding on this face swings with the number of layers. On the bare slab, split water is bound about 0.1 eV (8%) more strongly than the mean for six and seven layers, and NH₃ within 2% of it. The slab's highest filled level lies in its lower half, about 0.3 eV inside the upper half's gap."], "adsorption_energy_eV": {"r²SCAN+rVV10": -1.11, "rev-vdW-DF2": -0.88, "RPBE-D3": -0.9, "HSE06-D3": -1.18, "ωB97M-V": -1.1}, "agreement": "The 5 functionals agree on the sign. They span 0.30 eV, or 27% of r²SCAN+rVV10's value.", "log10_of_the_desorption_rate_per_s": {"about": "Only an estimate, which takes the binding energy for the barrier. Its prefactor of 1e16 per second is assumed, and could be off by two or three powers of ten. Each 0.1 eV of error in the energy is about another, and r²SCAN+rVV10 mostly binds too strongly, so the true rate is probably higher, and may lie outside the range. A reaction may come first.", "150 °C": {"r²SCAN+rVV10": 3, "range_over_the_functionals": [2, 6]}, "300 °C": {"r²SCAN+rVV10": 6, "range_over_the_functionals": [6, 8]}}, "in_r²SCAN+rVV10": {"geometry": {"about": "A bond here is a distance within 0.4 Å of the sum of two covalent radii, or 0.3 Å with H.", "binding": "1 of its O is bonded to 1 Ti of the surface.", "bonds_to_the_surface": {"adsorbate O (which had bonds to 1 C) to surface Ti (which had bonds to 5 O)": {"ang": [2.31], "bond_index_ICOBI": [0.19]}}, "height_of_its_lowest_O_over_the_outermost_O_ang": 0.95, "its_most_changed_bonds_free_and_adsorbed_ang": {"Co–C": [[2.091, 2.049], [2.052, 2.091], [2.063, 2.091], [1.716, 1.689]], "C–C": [[1.405, 1.44], [1.441, 1.41], [1.437, 1.412], [1.415, 1.431]], "C–O": [[1.15, 1.169], [1.15, 1.144]]}, "largest_move_in_the_slab_but_for_H_ang": {"Ti": 0.08}, "shortest_distance_to_its_periodic_images_ang": 6.7}, "parts_of_the_energy_eV": {"straining_the_slab": 0.12, "straining_the_adsorbate": 0.05, "joining_the_two_in_those_shapes": -1.28}, "rVV10's_term_within_the_whole_eV": -0.52, "bader_charges_e": {"net_on_the_adsorbate's_atoms": 0.06, "at_its_closest_bonds_before_and_after": {"adsorbate O (which had bonds to 1 C)": [-1.19, -1.25], "surface Ti (which had bonds to 5 O)": [2.33, 2.35]}}, "dipole_of_the_free_adsorbate_debye": 3.1, "shift_of_the_vacuum_level_on_adsorption_eV": -0.96, "other_relaxed_structures": [{"binding": "No atom of it is within bonding distance of the surface, and it has no ordinary hydrogen bond.", "energy_from_the_same_zero_eV": -0.84}], "structure": {"about": "In Å, from the slab's nearest atom, with z along the outward normal.", "cell_ang": [[10.972, 0.0, 0.0], [3.312, 10.46, 0.0], [0.0, 0.0, 31.0]], "adsorbate": ["Co -1.47 -1.97 3.84", "C -2.68 -3.22 4.93", "C -2.62 -1.95 5.59", "C -3.09 -0.99 4.67", "C -3.50 -1.66 3.46", "C -3.25 -3.04 3.63", "H -2.35 -4.16 5.34", "H -2.24 -1.76 6.58", "H -3.14 0.08 4.83", "H -3.91 -1.17 2.60", "H -3.40 -3.83 2.91", "C -0.63 -0.81 2.95", "O -0.02 -0.04 2.31", "C -0.08 -3.00 3.97", "O 0.82 -3.68 4.11"], "nearest_atoms_of_the_slab": ["Ti 0.00 0.00 0.00", "O -4.29 0.84 1.36", "O -4.30 -1.65 0.24", "O -2.86 -3.62 0.24", "O -2.85 -6.11 1.37", "O -1.93 0.08 0.22", "O -0.47 -1.89 0.17", "O 1.93 -0.12 0.20", "O 0.48 1.86 0.21", "O -0.47 -4.37 1.35", "O -6.67 -0.89 1.36", "Ti -5.50 -0.01 0.28", "O 1.89 -2.60 1.35", "Ti -2.37 -1.77 -0.08", "Ti -4.77 -3.49 -0.09", "O -1.91 2.58 1.36", "Ti -1.66 -5.25 0.29", "O -5.23 -5.36 0.25", "Ti -3.11 1.72 0.29", "Ti 0.73 -3.51 0.28", "Ti 2.38 1.73 -0.09"]}}, "orbital_levels_from_the_vacuum_eV": {"about": "A thin slab's edges differ from a thick crystal's, and may be those of either face. An empty level within 1.2 eV of the vacuum is left out.", "r²SCAN+rVV10": {"clean_slab_over_the_whole_zone": {"highest_filled": -7.53, "lowest_empty": -5.3}, "free_adsorbate": {"highest_filled": -5.24, "lowest_empty": -2.22}, "clean_slab_on_the_mesh": {"highest_filled": -7.59, "lowest_empty": -5.22}, "with_the_adsorbate_on_the_mesh": {"highest_filled": -5.45, "lowest_empty": -4.24, "shares_of_those_on_the_adsorbate": [0.96, 0.0]}}, "HSE06": {"clean_slab_over_the_whole_zone": {"highest_filled": -8.26, "lowest_empty": -4.88}, "free_adsorbate": {"highest_filled": -5.78, "lowest_empty": -1.35}, "clean_slab_on_the_mesh": {"highest_filled": -8.33, "lowest_empty": -4.82}, "with_the_adsorbate_on_the_mesh": {"highest_filled": -5.95, "lowest_empty": -3.92, "shares_of_those_on_the_adsorbate": [0.97, 0.0]}}}, "runs_below": "They are those on the slab with its adsorbate, and any that ran out of memory. The references' had like inputs, and are left out with their warnings. The first steps were stopped after six on purpose, which the DFT code can call a failure.", "run_times": ["relaxations with a learned potential, and not DFT (141 atoms): 46 s on one shared H100.", "search for poses with the learned potential PET-MAD-S 1.6.0 and D3, 2 runs (141 atoms): 1,342 to 1,918 s each on 16 vCPUs (AMD EPYC).", "r²SCAN+rVV10 first steps from several poses in the DFT code, 4 runs (141 atoms): 1,214 to 3,563 s each on 8 vCPUs (AMD EPYC, Intel Xeon).", "r²SCAN+rVV10 relaxation, 5 runs (141 atoms): 857 to 3,229 s each on 8 vCPUs (AMD EPYC, Intel Xeon).", "r²SCAN+rVV10 single point, 3 runs (141 atoms): 1,142 to 5,020 s each on 16 vCPUs (Intel Xeon).", "rev-vdW-DF2 and RPBE single points (141 atoms): 791 s on 8 vCPUs (Intel Xeon).", "HSE06 single point (141 atoms): 1,391 s on 16 vCPUs (Intel Xeon).", "run in the DFT code that needed more memory: 6,380 s on 16 vCPUs (Intel Xeon).", "ωB97M-V single point (141 atoms): 6,441 s on 32 vCPUs (Intel Xeon)."]}